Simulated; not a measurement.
{"formula": "NiUO4", "space_group": "Imma", "property": "electronic permittivity and Born charges", "method": {"name": "HSE06 perturbation theory, with the ions held, on the structure from r²SCAN+U (U = 2.4 eV on Ni and 1 eV on uranium), in its magnetic order and averaged over that order's domains", "program": "dft", "known_error": "In our tests of HSE06 on 15 magnetic insulators, beside four in which it gave no value or didn't finish, the electronic permittivity was typically 6% from the measured one, and no crystal's mean error was much over 10%, except in two compounds of Eu, whose values were 20 and 51% too high."}, "notes": ["The indices and the reflectance, at normal incidence, hold well below the gap and above the vibrations, and the polarisability is by Clausius and Mossotti's relation. A single permittivity is a mean over directions, and the single index and the reflectance follow from the mean electronic permittivity. The principal indices are listed lowest first, and the birefringence is their spread.", "Tensors have x along a and y in the plane of a and b, and a Born tensor is that of the atom at its site's listed position, with a row for each direction of the field. An element's sites are numbered in the structure's order.", "The structure's stability wasn't tested in HSE06.", "The values leave out spin–orbit coupling.", "The remaining notes are on the crystal's structure and ground state.", "In our tests on oxides of divalent Mn or Ni, the gap in r²SCAN with a U was mostly too narrow, by up to 1.8 eV.", "With spin–orbit coupling a gap in r²SCAN+U is usually too narrow, so it needn't be nearer the real one than the gap without.", "r²SCAN+U can choose the wrong magnetic order, or give one to a crystal that really has none."], "values": {"electronic_permittivity": 5.06, "refractive_index": 2.25, "principal_refractive_indices": [2.053, 2.298, 2.383], "birefringence": 0.33, "reflectance_below_the_gap": 0.148, "electronic_polarisability_Å3_per_formula_unit": 9.98, "electronic_permittivity_tensor": [[5.28, 0, 0], [0, 5.68, 0], [0, 0, 4.21]], "born_charges_e": [{"site": "Ni", "mean": 2.49, "tensor": [[2.61, 0, 0], [0, 2.24, 0.1], [0, -0.01, 2.61]]}, {"site": "U", "mean": 6.74, "tensor": [[7.46, 0, 0], [0, 8.44, 0], [0, 0, 4.32]]}, {"site": "O1", "mean": -2.4, "tensor": [[-0.85, 0, 0], [0, -3.92, 0.36], [0, 0.34, -2.43]]}, {"site": "O2", "mean": -2.21, "tensor": [[-4.18, 0, 0.14], [0, -1.42, 0], [0.28, 0, -1.04]]}]}, "structure": {"cell": {"a": 6.489, "b": 6.899, "c": 6.498}, "sites": [["Ni", "4a", 0, 0, 0], ["U", "4e", 0, 0.25, 0.4663], ["O", "8h", 0, 0.0245, 0.6951], ["O", "8i", 0.1975, 0.25, 0.0308]], "relaxed_in": "r²SCAN+U (U = 2.4 eV on Ni and 1 eV on uranium)", "starting_structure": "a calculated one from the Open Quantum Materials Database"}, "ground_state": {"method": "r²SCAN+U", "program": "dft", "energy_above_hull_meV_per_atom": 10, "magnetic_order": "antiferromagnetic"}, "run_times": {"this_property": ["HSE06 single point (24 atoms, 18 k-points, spin-polarised): 3.4 min on 16 vCPUs (AMD EPYC).", "HSE06 DFPT permittivity and Born charges with their ground state (24 atoms, 18 k-points, spin-polarised): 15 min on 32 vCPUs (AMD EPYC).", "Together these used 8.7 vCPU-hours."]}}